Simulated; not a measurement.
{"formula": "USi2", "space_group": "I4_1/amd", "property": "relaxed structure and ground state", "method": {"name": "MS2", "program": "VASP 6.6.1", "in_general": "The crystal is relaxed with density functional theory in VASP, a plane-wave PAW code, using MS2, a meta-GGA functional, with spin. DFT starts from a learned potential's guess (PET-MAD or PET-OMat) where that lies near the starting structure, and from the starting structure too where the guess goes far. A few collinear magnetic orders are tried wherever a moment survives, and the relaxation keeps the starting symmetry unless such an order lowers it. All this is at 0 K, for perfectly ordered crystals, without zero-point energy, spin–orbit coupling, a Hubbard U or long-range dispersion forces. VASP gives the energies, forces and stresses, and our own optimiser moves the atoms and the cell, with the stress corrected for the finite cutoff. In our tests, runs on one structure settled in states up to 0.17 eV per atom apart, and volumes were up to 8% too small.", "caveats": ["Spin–orbit coupling, which is left out, splits the 5f bands of uranium, and DFT can miss strong correlation in them, so the real states at the Fermi level may be quite different.", "Real samples usually lack some of their Si. This is the ideal structure, with none missing."]}, "notes": ["Uranium has no stable isotope, so this crystal is radioactive."], "caution": "Some of these results are doubtful; see the notes after them.", "structure": {"origin_choice": 2, "cell": {"a": 3.849, "c": 13.894}, "sites": [["U", "4a", 0, 0.75, 0.125], ["Si", "8e", 0, 0.25, 0.2932]], "relaxed_in": "MS2", "starting_structure": "a calculated one from the Materials Project", "before_relaxation": {"space_group": "I4_1/amd", "origin_choice": 2, "cell": {"a": 3.86, "c": 14.062}, "sites": [["U", "4a", 0, 0.75, 0.125], ["Si", "8e", 0, 0.25, 0.2934]]}}, "values": {"volume_Å3_per_atom": 17.15, "density_g_per_cm3": 9.5, "formation_energy_eV_per_atom": -0.069, "band_gap_eV": 0.0, "magnetic_order": "none"}, "notes_on_the_results": {"notes": ["Relaxed USi₂: space group I4_1/amd, 6 atoms in the primitive cell, 17.15 Å³ per atom, 9.50 g/cm³", "Neighbours: U has 12 Si (8 at 2.95 and 4 at 3.03 Å). Si has 3 Si at 2.27 Å and 6 U (4 at 2.95 and 2 at 3.03 Å). The shortest U–U distance is 3.85 Å.", "Formation energy: −0.069 eV per atom, from α-U (space group Cmcm) and Si (space group Fd-3m).", "Magnetism: undecided, since the lowest states are too close to rank with confidence. One has a net moment of 0.8 μB per formula unit, and the results here are for another, which has no moments.", "This is the lowest state found from two collinear starts. On the structure relaxed from parallel spins, rougher runs with fewer k-points give the states these energies in meV per U: no moments, 0; parallel (0.9 μB on U), +1.1. With each relaxed and with the full k-points, this state lies 1.9 meV per U below parallel spins.", "Band gap (MS2): none, so it is a metal. The density of states at the Fermi level, averaged over about 0.1 eV, is 1.40 per eV per atom. Spin–orbit coupling, which is left out, splits the 5f bands of uranium, and DFT can miss strong correlation in them, so the real states at the Fermi level may be quite different."]}, "run_times": {"this_calculation": ["VASP, MS2 single point, 6 runs (6 atoms): from 44 s (243 k-points, light settings) to 7.8 min (400 k-points, spin-polarised) on 4 vCPUs (AMD EPYC), summing to 21 min.", "The learned potential PET-OMat, finite-difference Hessian to precondition DFT's relaxation, 3 runs (6 atoms): 9 to 12 s each on 4 vCPUs (AMD EPYC), summing to 32 s.", "VASP, MS2 relaxation, 3 runs (6 atoms, 243 k-points, spin-polarised): from 2.4 min (3 steps) to 32 min (7 steps) on 16 vCPUs, summing to 44 min.", "VASP, MS2 single point with band energies (6 atoms, 400 k-points, bands at 127 k-points): 5.0 min on 4 vCPUs (AMD EPYC).", "Together these used 14 vCPU-hours."]}}